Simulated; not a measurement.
{"formula": "TlTaBr6", "space_group": "C2/c", "property": "refractive index and optical absorption", "method": {"name": "r²SCAN+rVV10 by independent particles, moved to HSE06's gap, without excitons, local fields, phonons or spin–orbit coupling", "program": "dft", "known_error": "In our tests on 54 crystals with direct gaps over 1.2 eV, it missed the refractive index measured below the gap by 3% on average, while Abbe numbers were about a quarter too high, and absorption near the edge was often only half the measured."}, "notes": ["If p, d or f levels of Tl form a band edge, spin–orbit coupling mixes them, which can brighten a weak or forbidden transition, though not one that parity forbids, and can shrink the spread between polarisations.", "The onsets share the error of HSE06's gap. We have no test on such crystals, and in our tests on other compounds of early transition metals HSE06 was usually wider than the measured gap, mostly an edge of absorption, by 0.4 to 1.0 eV.", "In our tests on five halides of Tl or Pb, HSE06's gap with the coupling was 0.4 to 1.0 eV narrower than the measured one.", "The remaining notes are on the crystal's structure and ground state.", "The gap of a halide in r²SCAN+rVV10 is typically 25 to 35% too narrow, by our tests.", "With spin–orbit coupling a gap in r²SCAN+rVV10 is usually too narrow, so it needn't be nearer the real one than the gap without."], "caution": "Some of these results are doubtful; see the notes after them.", "values": {"refractive_index_at_long_wavelengths": 2.27, "electronic_permittivity": 5.16, "refractive_index_at_589_nm": 2.52, "refractive_index_at_589_nm_by_polarisation": {"along b": 2.46, "at 16° from c": 2.52, "at 19° from a": 2.57}, "birefringence_at_long_wavelengths": 0.054, "birefringence_at_589_nm": 0.109, "abbe_number": null, "onset_of_direct_absorption_at_1_per_μm_eV": 2.71, "onset_above_band_gap_eV": 0.18, "onset_of_direct_absorption_at_10_per_μm_eV": 2.89, "direct_absorption_at_589_nm_per_μm": 0, "efficiency_of_an_ideal_solar_cell_0.5_μm_thick_by_direct_absorption_percent": 9.3}, "structure": {"cell": {"a": 10.331, "b": 8.988, "c": 11.11, "beta": 87.27}, "sites": [["Tl", "4e", 0, 0.0208, 0.25], ["Ta", "4c", 0.25, 0.25, 0], ["Br", "8f", 0.0267, 0.3232, 0.0762], ["Br", "8f", 0.1855, 0.2852, 0.7852], ["Br", "8f", 0.1848, 0.0207, 0.4958]], "relaxed_in": "r²SCAN+rVV10", "starting_structure": "a calculated one from the Alexandria database"}, "ground_state": {"method": "r²SCAN+rVV10", "program": "dft", "energy_above_hull_meV_per_atom": 0, "magnetic_order": "none"}, "notes_on_the_results": {"notes": ["Every transition is moved up by 0.55 eV, which makes the least direct gap 2.53 eV, as in HSE06. That is also its band gap.", "The transition across r²SCAN+rVV10's least direct gap, at Γ, is weak: its Kane energy 2|p|²/m is 0.25 eV, as a mean over polarisations. The first transition at that point whose mean Kane energy is 1 eV or more lies 0.53 eV higher.", "Some polarisation reaches 1 per μm at 2.57 eV, and at 2.82 eV all of them do, a spread of 0.25 eV. The first polarisation lies at 30° from c and the last along b, 90° apart.", "Up to 10 eV, the mean ε₂, smoothed by 0.1 eV, has peaks of 8.2 at 3.4 eV, 6.2 at 6.7 eV and 4.5 at 8.0 eV.", "The mean index rises by 0.3322 from 656 to 486 nm, for an Abbe number of 4.6, which doesn't count, since the crystal absorbs at or near those wavelengths.", "Sunlight (AM1.5G) offers 5.9 mA/cm² above the band gap of 2.53 eV, of which a film 500 nm thick on a mirror, with no reflection at its front, absorbs 4.6. With only the radiative loss of a perfect absorber with that gap, a film's efficiency would be 9.3%.", "Spin–orbit coupling, which is left out, narrows the least direct gap by 0.10 eV, and may move the onsets by as much."]}, "run_times": {"this_property": ["HSE06 single point with band energies (16 atoms, 18 k-points, bands at 5 k-points): 35 s on 16 vCPUs (Intel Xeon).", "r²SCAN+rVV10 single point with independent-particle optics (16 atoms, 32 k-points, 167 bands, k·p interpolation between the k-points): 2.9 min on 4 vCPUs (Intel Xeon).", "r²SCAN+rVV10 single point with independent-particle optics (16 atoms, 32 k-points, 1 k-point for the optics, 42 empty bands): 86 s on 4 vCPUs (Intel Xeon).", "Together these used 26 vCPU-minutes."]}}